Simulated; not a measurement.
{"material": "amorphous Bi₆₆Pb₃₄ oxide", "nominal_atomic_percent": {"Bi": 28.33, "O": 57.08, "Pb": 14.59}, "how_its_cells_were_made": "The learned potential PET-MAD-S 1.6 cooled 6 melts of about 99 atoms (starting temperature 3900 to 4400 K) at 87 to 97 K/ps, with its pressure corrected to DFT's, to 45% of their starting temperature, and then to 300 K in a few ps. VASP, in r²SCAN+rVV10 without spin, then relaxed each glass's atoms and volume at 0 K. Springs kept the hot anions from pairing. So fast a quench leaves more disorder than a real glass has, and the composition may really crystallise or unmix.", "cell": "Number 1 of 6. One cell's values scatter about the glass's.", "atoms_in_the_cell": {"Bi": 28, "O": 56, "Pb": 14}, "structure": {"method": "A learned potential's quench, last relaxed in r²SCAN+rVV10 by our DFT code.", "cubic_cell_side_angstrom": 12.4, "positions_angstrom": {"Bi": [[6.07, 6.11, 8.92], [0.5, 3.84, 8.68], [0.11, 2.11, 1.74], [1.78, 6.09, 4.97], [8.64, 8.38, 8.02], [6.74, 11.62, 3.79], [7.33, 5.36, 5.04], [4.17, 8.36, 0.72], [9.75, 0.85, 0.44], [2.49, 6.53, 9.36], [3.94, 3.14, 9.61], [12.2, 9.31, 7.71], [4.21, 4.1, 6.24], [1.55, 9.64, 10.92], [10.6, 10.56, 10.66], [10.02, 9.39, 2.01], [2.39, 9.6, 4.76], [10.48, 1.1, 8.53], [9.05, 2.04, 3.9], [7.01, 10.4, 0.39], [10.3, 5.02, 1.98], [10.02, 3.91, 11.01], [11.81, 6.95, 11.4], [8.19, 7.5, 11.45], [12.0, 3.66, 5.18], [1.63, 11.1, 1.91], [6.54, 4.17, 12.05], [10.59, 7.42, 5.32]], "O": [[2.28, 9.77, 8.96], [10.32, 7.1, 2.61], [1.74, 2.4, 0.06], [0.28, 5.87, 0.65], [10.77, 3.0, 0.3], [0.59, 5.04, 3.67], [10.68, 10.0, 5.73], [5.63, 5.64, 6.38], [10.49, 1.32, 2.56], [8.68, 12.21, 4.5], [11.1, 10.93, 8.56], [1.9, 2.28, 9.07], [8.09, 3.89, 6.26], [5.37, 9.82, 1.58], [2.74, 4.87, 10.66], [5.49, 0.3, 5.02], [7.37, 1.39, 2.81], [9.41, 5.46, 0.09], [3.9, 9.88, 6.32], [8.62, 4.06, 2.98], [6.33, 8.24, 7.98], [8.33, 6.76, 9.28], [11.48, 3.0, 7.26], [8.12, 8.79, 1.18], [7.16, 10.14, 5.42], [2.46, 8.92, 1.8], [9.02, 9.33, 10.11], [11.94, 0.54, 0.4], [6.47, 8.95, 11.34], [6.47, 6.21, 11.15], [11.68, 2.32, 9.9], [5.85, 3.29, 4.9], [4.64, 3.09, 12.18], [1.21, 4.53, 6.29], [1.65, 7.5, 11.23], [11.63, 8.82, 0.72], [10.69, 5.21, 5.56], [4.35, 7.37, 9.66], [11.89, 5.05, 10.39], [8.04, 2.59, 11.72], [3.11, 11.18, 3.5], [0.38, 10.25, 3.37], [12.17, 8.74, 9.83], [1.38, 11.0, 5.99], [3.74, 4.86, 8.3], [9.72, 0.22, 10.41], [8.84, 2.39, 8.69], [4.89, 2.57, 7.5], [1.21, 0.64, 2.86], [3.67, 9.64, 11.54], [10.74, 7.68, 7.51], [8.47, 6.8, 6.28], [0.45, 7.53, 5.57], [4.18, 1.65, 2.5], [6.25, 3.74, 9.97], [9.52, 11.0, 0.59]], "Pb": [[0.41, 7.52, 2.23], [3.31, 0.88, 4.36], [2.98, 11.43, 7.6], [8.87, 11.16, 6.45], [7.25, 1.59, 9.95], [11.89, 11.72, 4.82], [5.92, 3.07, 2.68], [0.89, 1.01, 10.82], [5.69, 8.53, 5.84], [3.76, 1.22, 0.42], [6.71, 1.81, 6.44], [5.04, 9.54, 9.62], [2.32, 4.69, 0.41], [9.56, 4.77, 7.63]]}}, "density": {"method": "The volume that VASP's r²SCAN+rVV10 gave after the learned potential's quench.", "known_error": "It was 4% from the measured density (root mean square) in 45 oxide glasses and dense films.", "g_per_cm3": 8.4}, "thermal_conductivity": {"method": "Calculated by the harmonic theory of Allen and Feldman, in r²SCAN+rVV10 without spin, by our plane-wave PAW DFT code. That relaxed the cell's atoms again at its volume, to 0.003 eV/Å, and found its force constants by perturbation theory, at 500 eV and Γ. They were interpolated to 4×4×4 wavevectors, with the long-ranged forces of the Born charges. A mode's diffusivity sums its couplings to the others by the heat flux, and we gave that sum's delta function a Gaussian's standard deviation of 0.64 meV, which is four spacings of the lower half of the modes. The modes have Bose–Einstein statistics, and the structure is frozen at every temperature. Anharmonicity, the long free paths of sound waves, any electrons' heat and a film's interfaces are left out.", "known_error": "It usually reads low, and it failed its check on films. For about 55 bulk oxide glasses at room temperature, it gave a median 0.8 of the measured value, and 0.65 to 1.1 for eight in ten. About a quarter of those were measured as diffusivities, which we multiplied by our own heat capacities. For 19 oxide and nitride films the median was 0.8 too, but that range was 0.5 to 1.6, and it predicted the changes between one laboratory's films no better than assuming none. In–Zn and In–Ga–Zn oxides read 0.45 to 0.75, and no oxide of Hf or Zr could be checked. Other temperatures are nearly unchecked, and the cold values can be much lower still, as Si₃N₄'s was at 100 K.", "at_300_k_w_per_m_k": 0.41, "along_x_y_and_z_at_300_k_w_per_m_k": [0.445, 0.418, 0.367], "by_temperature_w_per_m_k": {"100 K": 0.232, "150 K": 0.303, "200 K": 0.353, "250 K": 0.387, "300 K": 0.41, "400 K": 0.437, "500 K": 0.451, "600 K": 0.459}}, "dielectric_response": {"method": "Perturbation theory in r²SCAN+rVV10 by our DFT code, on a shifted 2×2×2 mesh, with the ions' part from the harmonic modes at Γ. One soft mode can dominate that part in a cell.", "known_error": "These weren't themselves checked against measurements. In 356 oxide cells both constants were a median 2% above those of a method in VASP, whose static constant erred by about 25% against measured oxides. That one was 1.6 to 1.8 times too high for five of nine films with much La or Zr, and only 0.4 to 0.6 of the four highest measured constants, those of Nb₂O₅, SrTa₂O₆, LaLuO₃ and a bismuth borate.", "electronic_dielectric_constant": 5.39, "static_dielectric_constant": 26.9, "mean_born_charges_e": {"Bi": 3.82, "O": -2.62, "Pb": 2.82}}, "run_times": ["r²SCAN+rVV10 relaxation, perturbation theory with a field and Allen–Feldman sums in our DFT code (98 atoms): 950 s on 16 vCPUs (AMD EPYC)."]}